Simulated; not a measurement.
{"formula": "Ca(BC4N4)2·3H2O", "space_group": "P-1", "property": "electric field gradients and quadrupole couplings", "method": {"name": "r²SCAN+rVV10", "program": "dft", "known_error": "In our tests on 74 crystals, 83 quadrupole couplings of various elements lay typically 10% from the measured ones, and within 25% four times in five, though small ones can be far off."}, "notes": ["The gradients are for atoms at rest. Vzz is the tensor's principal value of largest size. A coupling is the size of eQVzz/h, for the isotope's tabulated quadrupole moment Q (Stone, IAEA, INDC(NDS)-0833, 2021). A site's number counts its element's sites in the structure's order.", "Our tests had no ²H, and no ¹⁴N in a molecule. Where water or a CH₃, NH₃ or NH₄ group turns, a measured coupling is an average, and can be far smaller.", "The remaining notes are on the crystal's structure and ground state.", "The gap in r²SCAN+rVV10 is typically 20 to 30% too narrow, by our tests."], "caution": "Some of these results are doubtful; see the notes after them.", "values": {"sites": {"Ca": {"Vzz_1e21_V_per_m2": 1.56, "asymmetry": 0.94, "isotope": "43Ca", "quadrupole_coupling_size_MHz": 1.54, "highest_NQR_line_MHz": 0.298}, "B1": {"Vzz_1e21_V_per_m2": 0.142, "asymmetry": 0.34, "Vzz_axis": "towards a neighbouring C", "isotope": "11B", "quadrupole_coupling_size_MHz": 0.14, "highest_NQR_line_MHz": 0.071}, "B2": {"Vzz_1e21_V_per_m2": 0.045, "asymmetry": 0.99, "isotope": "11B", "quadrupole_coupling_size_MHz": 0.044, "highest_NQR_line_MHz": 0.025}, "C1": {"Vzz_1e21_V_per_m2": -4.56, "asymmetry": 0.06}, "C2": {"Vzz_1e21_V_per_m2": -4.86, "asymmetry": 0.03}, "C3": {"Vzz_1e21_V_per_m2": -4.9, "asymmetry": 0.07}, "C4": {"Vzz_1e21_V_per_m2": -4.75, "asymmetry": 0.01}, "C5": {"Vzz_1e21_V_per_m2": -4.83, "asymmetry": 0.05}, "C6": {"Vzz_1e21_V_per_m2": -4.73, "asymmetry": 0.03}, "C7": {"Vzz_1e21_V_per_m2": -4.76, "asymmetry": 0.03}, "C8": {"Vzz_1e21_V_per_m2": -4.72, "asymmetry": 0.04}, "O1": {"Vzz_1e21_V_per_m2": -13.9, "asymmetry": 0.81, "isotope": "17O", "quadrupole_coupling_size_MHz": 8.61, "highest_NQR_line_MHz": 2.35}, "O2": {"Vzz_1e21_V_per_m2": -15.2, "asymmetry": 0.77, "isotope": "17O", "quadrupole_coupling_size_MHz": 9.42, "highest_NQR_line_MHz": 2.59}, "O3": {"Vzz_1e21_V_per_m2": -12.6, "asymmetry": 0.81, "isotope": "17O", "quadrupole_coupling_size_MHz": 7.82, "highest_NQR_line_MHz": 2.13}, "N1": {"Vzz_1e21_V_per_m2": -8.76, "asymmetry": 0.03, "isotope": "14N", "quadrupole_coupling_size_MHz": 4.33, "highest_NQR_line_MHz": 3.28}, "N2": {"Vzz_1e21_V_per_m2": -8.22, "asymmetry": 0.03, "isotope": "14N", "quadrupole_coupling_size_MHz": 4.06, "highest_NQR_line_MHz": 3.07}, "N3": {"Vzz_1e21_V_per_m2": -8.53, "asymmetry": 0.01, "isotope": "14N", "quadrupole_coupling_size_MHz": 4.22, "highest_NQR_line_MHz": 3.17}, "N4": {"Vzz_1e21_V_per_m2": -8.25, "asymmetry": 0.03, "isotope": "14N", "quadrupole_coupling_size_MHz": 4.08, "highest_NQR_line_MHz": 3.09}, "N5": {"Vzz_1e21_V_per_m2": -8.42, "asymmetry": 0.03, "isotope": "14N", "quadrupole_coupling_size_MHz": 4.16, "highest_NQR_line_MHz": 3.15}, "N6": {"Vzz_1e21_V_per_m2": -8.27, "asymmetry": 0.04, "isotope": "14N", "quadrupole_coupling_size_MHz": 4.09, "highest_NQR_line_MHz": 3.1}, "N7": {"Vzz_1e21_V_per_m2": -8.59, "asymmetry": 0.02, "isotope": "14N", "quadrupole_coupling_size_MHz": 4.25, "highest_NQR_line_MHz": 3.21}, "N8": {"Vzz_1e21_V_per_m2": -8.24, "asymmetry": 0.03, "isotope": "14N", "quadrupole_coupling_size_MHz": 4.07, "highest_NQR_line_MHz": 3.09}, "H1": {"Vzz_1e21_V_per_m2": 3.49, "asymmetry": 0.13, "isotope": "2H", "quadrupole_coupling_size_MHz": 0.241, "highest_NQR_line_MHz": 0.189}, "H2": {"Vzz_1e21_V_per_m2": 4.27, "asymmetry": 0.12, "isotope": "2H", "quadrupole_coupling_size_MHz": 0.295, "highest_NQR_line_MHz": 0.23}, "H3": {"Vzz_1e21_V_per_m2": 3.91, "asymmetry": 0.13, "isotope": "2H", "quadrupole_coupling_size_MHz": 0.27, "highest_NQR_line_MHz": 0.211}, "H4": {"Vzz_1e21_V_per_m2": 4.09, "asymmetry": 0.11, "isotope": "2H", "quadrupole_coupling_size_MHz": 0.283, "highest_NQR_line_MHz": 0.22}, "H5": {"Vzz_1e21_V_per_m2": 3.46, "asymmetry": 0.11, "isotope": "2H", "quadrupole_coupling_size_MHz": 0.239, "highest_NQR_line_MHz": 0.186}, "H6": {"Vzz_1e21_V_per_m2": 3.55, "asymmetry": 0.1, "isotope": "2H", "quadrupole_coupling_size_MHz": 0.245, "highest_NQR_line_MHz": 0.19}}}, "structure": {"cell": {"a": 9.094, "b": 9.715, "c": 10.219, "alpha": 70.4, "beta": 90.97, "gamma": 64.65}, "sites": [["Ca", "2i", 0.1236, 0.4207, 0.194], ["B", "2i", 0.2666, 0.8496, 0.844], ["B", "2i", 0.4471, 0.7783, 0.3598], ["C", "2i", 0.1735, 0.9529, 0.6846], ["C", "2i", 0.1799, 0.755, 0.9418], ["C", "2i", 0.2702, 0.9808, 0.9022], ["C", "2i", 0.3401, 0.9721, 0.2896], ["C", "2i", 0.3333, 0.699, 0.4298], ["C", "2i", 0.4066, 0.2634, 0.5238], ["C", "2i", 0.4486, 0.7262, 0.8423], ["C", "2i", 0.4777, 0.2997, 0.752], ["O", "2i", 0.049, 0.6886, 0.6906], ["O", "2i", 0, 0.6058, 0.3148], ["O", "2i", 0.1496, 0.3948, 0.9607], ["N", "2i", 0.1182, 0.0367, 0.5673], ["N", "2i", 0.1255, 0.6826, 0.0211], ["N", "2i", 0.2606, 0.0861, 0.9356], ["N", "2i", 0.2638, 0.1132, 0.2451], ["N", "2i", 0.2499, 0.6398, 0.4753], ["N", "2i", 0.3016, 0.294, 0.4379], ["N", "2i", 0.4205, 0.3642, 0.8281], ["N", "2i", 0.4187, 0.3537, 0.1674], ["H", "2i", 0.012, 0.2067, 0.3899], ["H", "2i", 0.0776, 0.2808, 0.7398], ["H", "2i", 0.0699, 0.6078, 0.3863], ["H", "2i", 0.1356, 0.6235, 0.6513], ["H", "2i", 0.1837, 0.281, 0.9705], ["H", "2i", 0.2404, 0.4138, 0.9231]], "relaxed_in": "r²SCAN+rVV10", "starting_structure": "a measured one from the Crystallography Open Database"}, "ground_state": {"method": "r²SCAN+rVV10", "program": "dft", "energy_above_hull_meV_per_atom": 431, "magnetic_order": "none"}, "notes_on_the_results": {"notes": ["By Löwdin's projections, B1's p orbital along the axis of Vzz holds 0.79 electrons, and the two across it 0.81 each on average; B2's p orbital along the axis of Vzz holds 0.80 electrons, and the two across it 0.80 each on average. These counts move charge from anions to cations, so they compare only between sites with like neighbours, and to about 0.03 electron. In our tests an imbalance of under 0.2 electron followed the gradient poorly.", "Where the asymmetry is near 1, Vzz's sign and axis say little.", "The remaining notes are on the crystal's structure and ground state.", "The crystal's relaxation moved far from the starting structure.", "Its volume ends 9% smaller than in the measured structure from which it began. The calculation leaves out thermal and zero-point expansion."]}, "run_times": {"this_property": ["r²SCAN+rVV10 single point with electric field gradients (56 atoms, 60 k-points): 29 s on 16 vCPUs (AMD EPYC).", "r²SCAN+rVV10 single point (56 atoms, 60 k-points): 49 s on 16 vCPUs (AMD EPYC).", "Together these used 21 vCPU-minutes."]}}